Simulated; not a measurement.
{"formula": "RbIn4Br5", "space_group": "I4/m", "property": "electric field gradients and quadrupole couplings", "method": {"name": "r²SCAN+rVV10", "program": "dft", "known_error": "In our tests on 74 crystals, 83 quadrupole couplings of various elements lay typically 10% from the measured ones, and within 25% four times in five, though small ones can be far off."}, "notes": ["The gradients are for atoms at rest. Vzz is the tensor's principal value of largest size. A coupling is the size of eQVzz/h, for the isotope's tabulated quadrupole moment Q (Stone, IAEA, INDC(NDS)-0833, 2021). A site's number counts its element's sites in the structure's order.", "Spin–orbit coupling is left out, which can move the gradients at and beside In. In our tests it moved some heavy elements' by next to nothing, and Bi's in Bi₂Se₃ by over half.", "The remaining notes are on the crystal's structure and ground state.", "The gap of a halide in r²SCAN+rVV10 is typically 25 to 35% too narrow, by our tests."], "values": {"sites": {"Rb": {"Vzz_1e21_V_per_m2": -1.5, "asymmetry": 0.0, "isotope": "87Rb", "quadrupole_coupling_size_MHz": 4.84, "highest_NQR_line_MHz": 2.42}, "In": {"Vzz_1e21_V_per_m2": -0.93, "asymmetry": 0.21, "isotope": "115In", "quadrupole_coupling_size_MHz": 17.3, "highest_NQR_line_MHz": 2.87}, "Br1": {"Vzz_1e21_V_per_m2": -6.9, "asymmetry": 0.0, "Vzz_axis": "along c (towards a neighbouring Rb)", "isotope": "79Br", "quadrupole_coupling_size_MHz": 51.5, "highest_NQR_line_MHz": 25.8}, "Br2": {"Vzz_1e21_V_per_m2": -2.84, "asymmetry": 0.16, "Vzz_axis": "at right angles to c (along its bonds to In and Rb)", "isotope": "79Br", "quadrupole_coupling_size_MHz": 21.2, "highest_NQR_line_MHz": 10.7}}}, "structure": {"cell": {"a": 10.455, "c": 6.608}, "sites": [["Rb", "2a", 0, 0, 0], ["In", "8h", 0.2005, 0.3979, 0], ["Br", "2b", 0, 0, 0.5], ["Br", "8h", 0.0965, 0.6901, 0]], "relaxed_in": "r²SCAN+rVV10", "starting_structure": "a calculated one from the Alexandria database"}, "ground_state": {"method": "r²SCAN+rVV10", "program": "dft", "energy_above_hull_meV_per_atom": 70, "magnetic_order": "none"}, "notes_on_the_results": {"notes": ["By Löwdin's projections, Br1's p orbital along the axis of Vzz holds 1.91 electrons, and the two across it 1.79 each on average; Br2's p orbital along the axis of Vzz holds 1.84 electrons, and the two across it 1.78 each on average. These counts move charge from anions to cations, so they compare only between sites with like neighbours, and to about 0.03 electron. In our tests an imbalance of under 0.2 electron followed the gradient poorly."]}, "run_times": {"this_property": ["r²SCAN+rVV10 single point with electric field gradients (10 atoms, 108 k-points): 17 s on 4 vCPUs (AMD EPYC).", "r²SCAN+rVV10 single point (10 atoms, 108 k-points): 14 s on 4 vCPUs (AMD EPYC).", "Together these used 2.1 vCPU-minutes."]}}